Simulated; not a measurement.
{"formula": "FeGa3", "space_group": "P4_2/mnm", "property": "surface energy and band edges", "of": {"face": "(1 0 0)", "termination": "half a plane of Ga, with FeGa2 at 0.96 Å beneath it as cut"}, "method": {"name": "r²SCAN on a slab, with HSE06 for the band edges that are marked so", "program": "dft", "known_error": "In our tests on ten faces, ionisation energies were on average 0.4 eV off in HSE06 and 0.8 in r²SCAN, and up to 1.1 and 1.7 too low (MgO), and seven faces' affinities 0.3 and 0.4 eV off on average, and up to 0.9 and 1.2; the surface energy is untested."}, "notes": ["The slab has no spin, so any moment that Fe would take up at the face is left out.", "The band edges given are the crystal's own.", "The surface stress is rough: in our test on one face of a metal, it went from 0.8 to 1.9 N/m with the mesh and the thickness.", "The cut leaves half of one plane on each side, and a face that ends in a whole plane can have very different values.", "The cut breaks 24.9 Ga–Ga (2.72 to 2.90 Å), 14.9 Fe–Ga (2.33 to 2.47 Å) and 2.5 Fe–Fe (2.75 Å) bonds per nm², for the two new faces together.", "The slab is bare and stoichiometric. A learned potential (PET-OMat) chose its cut and starting positions, from which r²SCAN relaxed it, with its middle held. A reconstruction may have been missed.", "The remaining notes are on the crystal's structure and ground state.", "In an intermetallic compound, boride, carbide or silicide of a transition metal, the gap in r²SCAN can be too wide as well as too narrow."], "caution": "Some of these results are doubtful; see the notes after them.", "structure": {"cell": {"a": 6.185, "c": 6.495}, "sites": [["Fe", "4f", 0.157, 0.157, 0], ["Ga", "4c", 0, 0.5, 0], ["Ga", "8j", 0.3447, 0.3447, 0.2637]], "relaxed_in": "r²SCAN", "starting_structure": "a measured one from the Crystallography Open Database", "slab": {"atoms": 96, "thickness_A": 18.6, "surface_cell": {"a": 8.97, "b": 8.97, "gamma": 87.2}}}, "values": {"surface_energy_J_per_m2": 1.65, "ionisation_energy_eV": 4.64, "electron_affinity_eV": 4.03, "ionisation_energy_hse06_eV": 4.71, "electron_affinity_hse06_eV": 3.74, "work_function_eV": 4.32, "gap_at_face_eV": 0.0, "tensile_surface_stress_averaged_over_directions_N_per_m": 1.3, "outer_atoms_move_out_from_slab_middle_A": {"Ga": {"least": 0.04, "greatest": 0.69}}}, "ground_state": {"method": "r²SCAN", "program": "dft", "energy_above_hull_meV_per_atom": 0, "magnetic_order": "none"}, "notes_on_the_results": {"notes": ["Relaxing forms new Ga–Ga bonds of 2.49 Å in place of severed ones.", "It moves Ga atoms by up to 1.9 Å, so the values are of a face that has rearranged, and may no longer end as it was cut.", "The face has states of its own at the Fermi level. Moments or a larger reconstruction could open a gap and lower the energy.", "HSE06 was run on a mesh that is coarse for a slab with no gap, so its band edges are less sure.", "Another cut of this face gives 1.64 J/m², as the mean of its two sides."]}, "run_times": {"this_property": ["The learned potential PET-OMat, first guess at the structure, which DFT may not use (16 atoms): 9 s on 4 vCPUs (Intel Xeon).", "The learned potential PET-OMat, screening and relaxations of candidate slabs, 3 runs (at most 128 atoms): from 57 s (1 face) to 10 min (13 faces) on 16 vCPUs, summing to 13 min.", "r²SCAN single point, 26 runs: from 24 s (32 atoms, 90 k-points) to 71 min (96 atoms, 49 k-points, cell with vacuum) on 16 vCPUs, summing to 5.0 h.", "r²SCAN single point, 2 runs (16 atoms): 10 s (150 k-points) and 42 s (160 k-points) on 4 vCPUs (AMD EPYC).", "r²SCAN single point, 4 runs (cell with vacuum): from 14 min (96 atoms, 45 k-points) to 2.3 h (160 atoms, 28 k-points) on 32 vCPUs (AMD EPYC), summing to 3.4 h.", "r²SCAN relaxation in a fixed cell, 14 runs (cell with vacuum): from 13 min (48 atoms, 25 k-points, 6 steps) to 1.9 h (96 atoms, 18 k-points, 6 steps) on 16 vCPUs, summing to 9.0 h.", "r²SCAN relaxation in a fixed cell (160 atoms, 15 k-points, cell with vacuum, 6 steps): 64 min on 32 vCPUs (AMD EPYC).", "HSE06 single point with band energies (16 atoms, 54 k-points, bands at 3 k-points): 81 s on 16 vCPUs (AMD EPYC).", "r²SCAN single point with band energies, 2 runs (16 atoms, bands at 1 k-point): 8 s (54 k-points) and 11 s (5×5×5 k-mesh) on 4 vCPUs (AMD EPYC).", "r²SCAN single point with band energies (160 atoms, 28 k-points, bands at 14 k-points, cell with vacuum): 2.4 h on 32 vCPUs (AMD EPYC).", "HSE06 single point (48 atoms, 9 k-points, cell with vacuum): 2.0 h on 16 vCPUs (AMD EPYC).", "HSE06 single point, 3 runs (64 atoms, cell with vacuum): from 90 min (9 k-points) to 2.8 h (8 k-points) on 32 vCPUs (AMD EPYC), summing to 6.8 h.", "HSE06 single point, with its SCF unconverged (64 atoms, 8 k-points, cell with vacuum): 26 min on 32 vCPUs (AMD EPYC).", "Together these used 712 vCPU-hours.", "These runs were for 6 cuts of its faces together."]}}